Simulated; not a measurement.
{"formula": "Ca4RhP", "space_group": "P4/mmm", "property": "magnetic ground state among collinear orders", "method": {"name": "r²SCAN", "program": "dft", "known_error": "On metals with no moment on V to Ni or in an f shell in our tests, it told rightly whether a magnet has a net moment or is an antiferromagnet in 4 of 7, gave moments to 7 of 18 that have no magnetic order, and made weak magnets' moments several times too large. Its competing phases and elements may have used any of our builds. Put on one zero, their energies agreed within 0.13 meV per atom in nine of ten, but about one magnetic run in fifty ended in another state."}, "notes": ["The moments are spins alone, and a site's is that within a sphere whose radius is about 0.4 of its atom's shortest bond.", "The polarisation is averaged over about 0.1 eV."], "caution": "Some of these results are doubtful; see the notes after them.", "values": {"magnetic_order": "ferromagnetic", "kind_of_order_is_decided_in_this_method": false, "net_moment_μB_per_formula_unit": 0.47, "magnetisation_T": 0.033, "site_moments_μB": {"P": 0.03}, "spin_polarisation_at_fermi_level_percent": 17, "list_of_orders": [{"order": "parallel spins", "energy_meV_per_magnetic_atom": 0}, {"order": "no moments", "energy_meV_per_magnetic_atom": 12.2}]}, "structure": {"cell": {"a": 4.848, "c": 6.959}, "sites": [["Ca", "4i", 0, 0.5, 0.2442], ["Rh", "1a", 0, 0, 0], ["P", "1d", 0.5, 0.5, 0.5]], "relaxed_in": "r²SCAN", "starting_structure": "a calculated one from the Open Quantum Materials Database"}, "ground_state": {"method": "r²SCAN", "program": "dft", "energy_above_hull_meV_per_atom": 81}, "notes_on_the_results": {"notes": ["By their coarse meshes of k-points, the list's energies can be several meV off.", "The magnetic order is undecided, since no order with opposed spins was tried. The values are for parallel spins. DFT often gives a metal weak moments that the real one lacks, so this one's may not be real.", "This is the lowest state found from two collinear starts. The list's distances and energies, per Rh, are from rougher runs with fewer k-points, on the structure relaxed from parallel spins. With the two compared states relaxed and with the full k-points, the best other state lies 4.7 meV per Rh higher. Most of the moment lies outside the spheres of the atoms that count as magnetic, so these energies aren't couplings between those atoms' spins."]}}